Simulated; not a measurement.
{"formula": "SrP8N14", "space_group": "Cmcm", "property": "dielectric response", "method": {"name": "r²SCAN perturbation theory, at 0 K", "program": "dft", "known_error": "In our tests against measurements, in r²SCAN, electronic permittivities of main-group and closed-shell compounds were typically 4% too high (65 crystals), and static ones under 20 were 4% off (85, mostly measured at room temperature)."}, "notes": ["The indices and the reflectance, at normal incidence, hold well below the gap and above the vibrations, and the polarisability is by Clausius and Mossotti's relation. A single permittivity is a mean over directions, and the single index and the reflectance follow from the mean electronic permittivity. The principal indices are listed lowest first, and the birefringence is their spread.", "Tensors have x along a and y in the plane of a and b, and a Born tensor is that of the atom at its site's listed position, with a row for each direction of the field. An element's sites are numbered in the structure's order.", "The listed frequencies are harmonic, at Γ and transverse, with each degenerate set given once. Stability away from Γ wasn't calculated.", "The remaining notes are on the crystal's structure and ground state.", "The gap in r²SCAN is typically 20 to 30% too narrow, by our tests."], "structure": {"cell": {"a": 8.62, "b": 5.121, "c": 24.476}, "sites": [["Sr", "4a", 0, 0, 0], ["P", "16h", 0.1658, 0.2185, 0.1889], ["P", "16h", 0.1728, 0.4739, 0.5895], ["N", "8f", 0, 0.1247, 0.1706], ["N", "8f", 0, 0.3811, 0.5759], ["N", "8g", 0.2072, 0.2499, 0.25], ["N", "16h", 0.207, 0.2387, 0.0658], ["N", "16h", 0.2069, 0.4928, 0.6587]], "relaxed_in": "r²SCAN", "starting_structure": "a calculated one from the Open Quantum Materials Database"}, "values": {"static_permittivity": 8.73, "electronic_permittivity": 3.89, "ionic_permittivity": 4.84, "refractive_index": 1.97, "principal_refractive_indices": [1.954, 1.965, 1.999], "birefringence": 0.045, "reflectance_below_the_gap": 0.107, "electronic_polarisability_Å3_per_formula_unit": 31.6, "static_permittivity_tensor": [[9.04, 0, 0], [0, 8.1, 0], [0, 0, 9.06]], "electronic_permittivity_tensor": [[4.0, 0, 0], [0, 3.86, 0], [0, 0, 3.82]], "born_charges_e": [{"site": "Sr", "mean": 2.82, "tensor": [[2.49, 0, 0], [0, 2.39, -0.02], [0, -0.02, 3.58]]}, {"site": "P1", "mean": 3.88, "tensor": [[4.13, 0.32, -0.17], [-0.51, 3.54, 0.02], [-0.15, 0.03, 3.97]]}, {"site": "P2", "mean": 3.92, "tensor": [[4.34, 0.58, 0.25], [-0.41, 4.24, 0.09], [0.19, 0.12, 3.19]]}, {"site": "N1", "mean": -2.3, "tensor": [[-4.09, 0, 0], [0, -1.36, -0.07], [0, -0.02, -1.46]]}, {"site": "N2", "mean": -2.56, "tensor": [[-4.2, 0, 0], [0, -1.83, -0.31], [0, -0.34, -1.64]]}, {"site": "N3", "mean": -2.3, "tensor": [[-1.51, -0.17, 0], [0.04, -1.35, 0], [0, 0, -4.06]]}, {"site": "N4", "mean": -2.5, "tensor": [[-2.25, 0.81, -0.18], [0.83, -3.34, -0.15], [-0.24, -0.15, -1.92]]}, {"site": "N5", "mean": -2.42, "tensor": [[-1.94, 0.71, -0.52], [0.8, -2.76, -0.17], [-0.33, -0.18, -2.57]]}], "infrared_active_frequencies_cm-1": [74, 103, 111, 125, 136, 142, 146, 177, 217, 230, 253, 267, 285, 302, 325, 350, 356, 362, 399, 414, 428, 441, 496, 496, 497, 501, 522, 562, 562, 576, 584, 665, 676, 738, 766, 796, 803, 822, 830, 832, 850, 878, 883, 893, 931, 957, 1070, 1087, 1087, 1105, 1205, 1266, 1524], "permittivity_that_each_adds": [0.0, 0.5, 0.3, 0.09, 0.01, 0.0, 0.87, 0.01, 0.02, 0.0, 0.0, 0.01, 0.0, 0.02, 0.02, 0.0, 0.09, 0.0, 0.1, 0.01, 0.03, 0.05, 0.02, 0.0, 0.01, 0.34, 0.15, 0.05, 0.01, 0.01, 0.45, 0.0, 0.0, 0.24, 0.01, 0.06, 0.03, 0.03, 0.0, 0.01, 0.07, 0.15, 0.01, 0.16, 0.17, 0.08, 0.0, 0.21, 0.0, 0.2, 0.04, 0.1, 0.08], "other_optical_frequencies_cm-1": [45, 46, 67, 85, 101, 105, 118, 137, 180, 214, 227, 228, 230, 257, 266, 293, 307, 333, 336, 342, 356, 357, 362, 402, 413, 418, 424, 435, 441, 445, 453, 495, 497, 497, 497, 500, 503, 541, 563, 566, 576, 583, 584, 584, 665, 674, 674, 676, 768, 776, 802, 815, 821, 836, 837, 841, 845, 847, 847, 853, 878, 885, 893, 955, 957, 959, 1014, 1070, 1085, 1085, 1104, 1104, 1105, 1203, 1203, 1205, 1234, 1234, 1266, 1359, 1359, 1579], "highest_polar_longitudinal_frequency_cm-1": 1579}, "ground_state": {"method": "r²SCAN", "program": "dft", "energy_above_hull_meV_per_atom": 0, "magnetic_order": "none"}, "notes_on_the_results": {"notes": ["Of the 4.84 that the ions add to the mean permittivity, 0.87 comes from the vibration at 146 cm⁻¹ (kinetic energy 77% Sr and 15% N), 0.50 from that at 103 cm⁻¹ (81% Sr) and 0.45 from that at 584 cm⁻¹ (64% N and 36% P). The polar vibrations' mean frequency, weighted by what each adds and taken over inverse squares, is 195 cm⁻¹.", "The lowest optical vibration's kinetic energy is 56% P and 44% N, and the highest one's 77% N and 23% P.", "The structure's symmetry forbids piezoelectricity."]}, "run_times": {"this_property": ["r²SCAN DFPT Γ-point phonons, permittivity and Born charges with their ground state (46 atoms, 21 k-points, further k-points of its own for the field's response): 3.3 min on 16 vCPUs (Intel Xeon)."]}}